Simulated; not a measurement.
{"formula": "WCoNiRu", "space_group": "Pmmm", "property": "Mössbauer parameters", "of": {"nucleus": "99Ru"}, "method": {"name": "r²SCAN", "program": "dft", "known_error": "In our tests its isomer shifts missed 11 measured ones by 0.06 mm/s on average, of a range of 1.9."}, "notes": ["The parameters are for atoms at rest. Velocities are for the γ ray of 89.4 keV. The coupling is eQVzz, for the excited level's tabulated quadrupole moment Q of +231 mb (Stone, IAEA, INDC(NDS)-0833, 2021).", "The hyperfine field rests on the calculated magnetic order, leaves out its orbital and dipolar parts, which can be as large, and isn't given as a value. In our tests on two oxides, with parallel spins, it was 0.9 and 2.9 times the measured one.", "The isomer shift is against Ru metal, from the density at the nucleus by a straight line that is fitted to the measured shifts of 11 sites. Four of those are complex ions, which we calculated in salts of our own choice. We haven't compared this nucleus's calculated couplings with measured ones.", "Spin–orbit coupling is left out, which can move the gradients at and beside W. In our tests it moved some heavy elements' by next to nothing, and Bi's in Bi₂Se₃ by over half.", "The gradients are those of the magnetic state, whose order, uneven filling of the orbitals or slight distortion can give a site a gradient or an asymmetry that the structure's symmetry forbids.", "The remaining notes are on the crystal's structure and ground state.", "r²SCAN puts the magnetic metals Cr, Fe and Co too low in energy beside many of their compounds, so one that has been made can seem unstable, most of all where that element is among its competing phases.", "r²SCAN can give a metal moments that are too large, or that the real one lacks, and can choose the wrong order."], "structure": {"cell": {"a": 3.649, "b": 3.682, "c": 3.733}, "sites": [["W", "1a", 0, 0, 0], ["Co", "1d", 0.5, 0, 0.5], ["Ni", "1g", 0, 0.5, 0.5], ["Ru", "1f", 0.5, 0.5, 0]], "relaxed_in": "r²SCAN", "starting_structure": "a calculated one from the Alexandria database"}, "values": {"sites": {"Ru": {"isomer_shift_mm_per_s": 0.06, "quadrupole_coupling_mm_per_s": -0.16, "Vzz_1e21_V_per_m2": -2.11, "asymmetry": 0.59, "Vzz_axis": "along c", "contact_hyperfine_field_T": null}}}, "ground_state": {"method": "r²SCAN", "program": "dft", "energy_above_hull_meV_per_atom": 61, "magnetic_order": "antiferromagnetic"}, "notes_on_the_results": {"notes": ["At Ru the calculation gives a contact hyperfine field of zero.", "By Löwdin's projections, Ru's d orbitals hold 7.39 electrons, and dxy + dx²−y² − (dxz + dyz)/2 − dz² is −0.05, with z along the axis of Vzz. These counts move charge from anions to cations, so they compare only between sites with like neighbours, and to about 0.03 electron. A positive imbalance makes Vzz more positive, but uneven p orbitals, which aren't counted, often outweigh it."]}, "run_times": {"this_property": ["r²SCAN single point with electric field gradients, 2 runs (8 atoms, spin-polarised): 55 s (1,728 k-points) and 1.8 min (3,840 k-points) on 16 vCPUs (Intel Xeon).", "r²SCAN single point (8 atoms, 2,352 k-points, spin-polarised): 99 s on 16 vCPUs (Intel Xeon).", "Together these used 69 vCPU-minutes."]}}